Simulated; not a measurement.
{"property": "formation energy and charge levels of a defect in a 2D semiconductor or insulator", "host": "monolayer WSe₂ (2H) under 2% biaxial tension", "formula": "WSe2", "defect": "an interstitial of Se inside the layer", "symbol": "Se_i", "series": ["Interstitials in monolayer WSe₂ under 2% biaxial tension, with what is put in changing", "Se_i in monolayer WSe₂, with the biaxial strain changing"], "method": "Plane-wave PAW DFT in our DFT code, on a free-standing monolayer that repeats only in its plane, with no symmetry and no vibrations. r²SCAN+rVV10 made 88 rough relaxations in a cell of 48 sites at one k-point, from different sites, remade bonds, random moves and net spins, and from the lowest neutral shapes among 120 relaxations in the learned potential PET-MAD and in another. r²SCAN+rVV10 relaxed the lowest few at each charge in the main cell of 108 sites at Γ, and HSE06, which has no dispersion here, relaxed the lowest few of those, and each charge's shape at the next. r²SCAN+rVV10 also tried HSE06's lowest. rev-vdW-DF2 relaxed only r²SCAN+rVV10's lowest, or failing that HSE06's. Each of these three functionals has its own lattice, which is strained and held. Forces were brought under 0.025 eV/Å. The charges from −2 to +2 were tried. The screened hybrid is a single point on HSE06's structure. It is r²SCAN with a share of exact exchange that follows the sheet's calculated screening, from 6% at short range to 100% at long range. Spin–orbit coupling is only in the values that name it, which are single points with any moment along the normal. Each listed charge's lowest state in the main cell was tested by our DFT code's search for lower electronic states. A charged cell is corrected to a lone defect by our own form of the dielectric-slab correction (after Komsa and others, Phys. Rev. X 4, 031044), with r²SCAN+rVV10's static polarisabilities and the far atoms' potentials.", "lab_check_and_known_error": "This kind missed its lab check for levels, sites and ionisation energies, and passed it for the type of doping. The levels were measured by tunnelling in Mo and W dichalcogenides on substrates, while these sheets are free, and are themselves uncertain by 0.1 to 0.35 eV. With spin–orbit shifts added, HSE06's one-electron levels missed 21 measured depths by 0.30 eV on average (14% of the gap, against a mark of 10%), mostly by being shallower, and ordered 87% of clearly different pairs rightly. Its charge transition levels missed 12 by 0.29 eV (15%), the screened hybrid's by 0.27 (14%), and both ordered only 55% rightly. HSE06 had the measured type of doping in 24 of 26 cases, and the site, shape or spin in 10 of 14, some of them measured on thicker crystals, and two hosts' ionisation energies missed by 3% on average. Before doubtful measurements were set aside those were 25 of 29, 10 of 15 and, for three hosts, 6%. No formation energy was checked against a measurement. In r²SCAN+rVV10, and mostly in Mo and W dichalcogenides, a cell about twice as large moved formation energies and levels by 0.02 eV on average (under 1% of the mean energy or gap), though a shallow carrier's can move by 0.2. In that functional VASP repeated 49 formation energies to 0.02 eV on average (0.7% of their mean size), and 99 levels to under 0.01 eV (0.3% of the gap). In 59 cases from across this kind, a search with three times the starts found an HSE06 state that was over 0.1 eV lower (4% of a typical gap) at 10 of 195 charges, by up to 0.85 eV, though at none in a Mo or W dichalcogenide.", "definitions": "A defect counts as named while its guests stay near their sites and no other atom leaves its own by most of a bond. Other defects of the same atoms, such as swaps, weren't searched in full. Charge transition levels are thermodynamic, between the lowest shapes and spins found at each charge, and include the weakly screened energy of charging a sheet in vacuum. Of the band gaps, only the screened hybrid's and G₀W₀'s have that energy too, so a level just beyond another method's edge (a negative depth) can be inside a free sheet's gap. The screened hybrid's depths can be a few tenths of an eV too large, as its gap is mostly wider than G₀W₀'s and lacks spin–orbit coupling. A substrate or a dielectric would narrow the gap, and make donors and acceptors shallower. A carrier spreads over the cell if its mean weight on the outer half of the atoms is over 60% of that on all. A charge that is only such a carrier isn't counted, and a method that doesn't hold a charge has no value for its levels. A defect that is positive at mid-gap acts as a donor, and one that is negative as an acceptor, while a neutral one may still be a deep trap. There two charges are given where a level lies within 0.1 eV, and a neutral defect's spread carrier counts as given up. The screening length is 2π times the in-plane polarisability. One-electron levels are Kohn–Sham eigenvalues above that method's valence band, aligned by the far atoms with no charge correction. They're among the ten bands on either side of the last filled one, less those that spread over the cell. Without spin or spin–orbit coupling each holds two electrons. HSE06's solid reservoirs have r²SCAN+rVV10's cells, which are scaled to its own minimum unless they hold layers, chains or molecules. In a limit that is rich in one of the host's elements, the monolayer sets the other's, and no further compound is considered. A method in which the monolayer is unstable against its elements has no such limits. Heights count from the bent sheet, and nearest atoms are in Å from the defect's middle, with z along the normal. Moments are Hirshfeld's. A small v is a vacancy.", "notes": ["In HSE06 and r²SCAN+rVV10 neutral Se_i is metastable, since the same atoms are lower as another defect, which is described at the end. No barrier between them was calculated, and no other neutral value is of that form.", "Se_i(0) has opposed moments in HSE06, which favours them, so it may be a broken-symmetry stand-in for the true spin state. Its largest moment is 0.7 μB there, and 0.5 in r²SCAN+rVV10.", "Se_i(-1) has opposed moments in HSE06, which favours them, so it may be a broken-symmetry stand-in for the true spin state. Its largest moment is 0.6 μB there, and 0.6 in r²SCAN+rVV10.", "In r²SCAN+rVV10 the level to the charge -2 lies well inside the conduction band, and isn't listed.", "In the screened hybrid the charge +2 is stable over less than 0.15 eV, which is within the method's error."], "host_values": {"lattice_constants_Å": {"HSE06": [3.353], "r²SCAN+rVV10": [3.365], "rev-vdW-DF2": [3.37]}, "bonds_in_HSE06_Å": {"W–Se": [2.54]}, "band_gap_eV": {"HSE06": 1.79, "screened hybrid": 2.29, "r²SCAN+rVV10": 1.46, "rev-vdW-DF2": 1.37, "r²SCAN+rVV10 with spin–orbit coupling": 1.17}, "valence_band_from_the_vacuum_eV": {"HSE06": -5.56, "screened hybrid": -5.84, "r²SCAN+rVV10": -5.44, "rev-vdW-DF2": -5.41, "r²SCAN+rVV10 with spin–orbit coupling": -5.17}, "static_screening_length_in_r²SCAN+rVV10_Å": 45.5, "formation_energy_eV_per_formula_unit": {"HSE06": -1.91, "r²SCAN+rVV10": -1.59, "rev-vdW-DF2": -1.45}}, "formation_energy_when_neutral_eV": {"caution": "Some of these results are doubtful; see the notes after them.", "from solid Se (P3_121)": {"HSE06": 5.04, "r²SCAN+rVV10": 4.96, "rev-vdW-DF2": 4.76}, "W-rich": {"HSE06": 5.99, "r²SCAN+rVV10": 5.76, "rev-vdW-DF2": 5.48}, "Se-rich": {"HSE06": 5.04, "r²SCAN+rVV10": 4.96, "rev-vdW-DF2": 4.76}, "notes_on_the_results": {"caution": ["At the charge 0 the same atoms were 3.6 eV lower as another defect, in HSE06, which isn't counted."]}}, "energy_released_as_the_free_neutral_atom_joins_the_sheet_eV": {"HSE06": -2.67, "r²SCAN+rVV10": -2.26, "rev-vdW-DF2": -1.94}, "charge_with_the_Fermi_level_at_mid_gap": {"HSE06": "0", "screened hybrid": "0", "r²SCAN+rVV10": "0", "rev-vdW-DF2": "0"}, "charges_stable_within_the_gap": {"HSE06": [1, 0], "screened hybrid": [2, 1, 0, -1]}, "charge_transition_levels": [{"transition": "(+2/+1)", "from_the_vacuum_eV": {"HSE06": -5.71, "screened hybrid": -5.73, "r²SCAN+rVV10": -5.77, "rev-vdW-DF2": -5.8, "r²SCAN+rVV10 with spin–orbit coupling": -5.72}, "above_the_valence_band_eV": {"HSE06": -0.15, "screened hybrid": 0.11, "r²SCAN+rVV10": -0.33, "rev-vdW-DF2": -0.4, "r²SCAN+rVV10 with spin–orbit coupling": -0.55}, "below_the_conduction_band_eV": {"HSE06": 1.94, "screened hybrid": 2.18, "r²SCAN+rVV10": 1.79, "rev-vdW-DF2": 1.76, "r²SCAN+rVV10 with spin–orbit coupling": 1.72}}, {"transition": "(+1/0)", "caution": "Some of these results are doubtful; see the notes after them.", "from_the_vacuum_eV": {"HSE06": -4.97, "screened hybrid": -4.96, "r²SCAN+rVV10": -4.93, "rev-vdW-DF2": -4.96, "r²SCAN+rVV10 with spin–orbit coupling": -4.9}, "above_the_valence_band_eV": {"HSE06": 0.59, "screened hybrid": 0.89, "r²SCAN+rVV10": 0.51, "rev-vdW-DF2": 0.45, "r²SCAN+rVV10 with spin–orbit coupling": 0.27}, "below_the_conduction_band_eV": {"HSE06": 1.2, "screened hybrid": 1.4, "r²SCAN+rVV10": 0.95, "rev-vdW-DF2": 0.92, "r²SCAN+rVV10 with spin–orbit coupling": 0.9}, "notes_on_the_results": {"caution": ["At the charge 0 the same atoms were 3.6 eV lower as another defect, in HSE06, which isn't counted."]}}, {"transition": "(0/-1)", "caution": "Some of these results are doubtful; see the notes after them.", "from_the_vacuum_eV": {"HSE06": -3.76, "screened hybrid": -3.77, "r²SCAN+rVV10": -3.83, "rev-vdW-DF2": -3.86, "r²SCAN+rVV10 with spin–orbit coupling": -3.8}, "above_the_valence_band_eV": {"HSE06": 1.8, "screened hybrid": 2.08, "r²SCAN+rVV10": 1.61, "rev-vdW-DF2": 1.54, "r²SCAN+rVV10 with spin–orbit coupling": 1.37}, "below_the_conduction_band_eV": {"HSE06": -0.01, "screened hybrid": 0.21, "r²SCAN+rVV10": -0.16, "rev-vdW-DF2": -0.18, "r²SCAN+rVV10 with spin–orbit coupling": -0.2}, "notes_on_the_results": {"caution": ["At the charge 0 the same atoms were 3.6 eV lower as another defect, in HSE06, which isn't counted. At the charge -1 the same atoms were 1.7 eV lower as another defect, in r²SCAN+rVV10's rough search, which isn't counted."]}}], "agreement_of_the_methods": "HSE06, r²SCAN+rVV10 and rev-vdW-DF2 agree on the sign of the formation energy from the elements, and span 0.28 eV, or 6% of the largest. HSE06, screened hybrid, r²SCAN+rVV10 and rev-vdW-DF2 agree on its charge at mid-gap. From the vacuum, the 4 functionals' (+2/+1) levels span 0.09 eV, or 5% of HSE06's gap. From the vacuum, the 4 functionals' (+1/0) levels span 0.04 eV, or 2% of HSE06's gap. From the vacuum, the 4 functionals' (0/-1) levels span 0.10 eV, or 6% of HSE06's gap.", "states": [{"charge": 2, "method": "HSE06", "net_spin_μB": 0, "structure": "One W lies in the sheet's middle plane, in a hollow, with 7 Se at 2.55 (×4), 2.58 and 2.70 (×2) Å and 4 W at 2.57 (×2) and 3.83 (×2) Å. One Se lies 1.05 Å sideways from a site of W, with 2 Se at 2.44 Å and 3 W at 2.53 (×2) and 2.58 Å. From it, that site's other neighbours are 4 Se at 3.30 Å.", "Bader_charges_e": ["W +1.10", "Se -0.25"], "one_electron_levels_in_the_gap_eV": {"HSE06": ["0.98: empty, 63% on W, 37% on Se", "1.47: empty, 70% on W, 30% on Se", "1.60: empty, 80% on W, 20% on Se", "1.74: empty, 56% on Se, 44% on W"], "r²SCAN+rVV10 with spin–orbit coupling": ["0.45 (×2): empty", "0.85 (×2): empty", "1.00 (×2): empty", "1.07 (×2): empty"]}, "charge_correction_eV": 2.84, "nearest_atoms": ["W -1.12 0.65 0.00", "Se 1.12 -0.65 0.00", "Se 2.30 -1.33 -2.02", "Se 2.30 -1.33 2.02", "W 3.62 -0.26 0.00", "W 2.03 -3.00 0.00", "Se 0.20 2.07 1.65", "Se 0.20 2.06 -1.65", "Se -1.69 -1.21 1.65", "Se -1.69 -1.21 -1.65", "W -1.43 3.20 0.00", "W -3.49 -0.36 0.00", "Se -3.02 1.74 1.57", "Se -3.02 1.74 -1.57", "W -1.62 -3.15 0.00", "W 1.91 2.98 0.00", "Se 3.52 1.82 1.60", "Se 3.52 1.81 -1.59", "Se 0.19 -3.96 1.60", "Se 0.19 -3.96 -1.59"]}, {"charge": 1, "method": "HSE06", "net_spin_μB": 1, "structure": "One W lies in the sheet's middle plane, in a hollow, with 7 Se at 2.54 (×4), 2.58 and 2.70 (×2) Å and 4 W at 2.58 (×2) and 3.83 (×2) Å. One Se lies 1.06 Å sideways from a site of W, with 2 Se at 2.46 Å and 3 W at 2.53 (×2) and 2.58 Å. From it, that site's other neighbours are 4 Se at 3.31 Å.", "largest_moments_μB": ["W 0.54", "W 0.09", "W 0.06"], "Bader_charges_e": ["W +1.10", "Se -0.25"], "one_electron_levels_in_the_gap_eV": {"HSE06": ["0.62: up, filled, 63% on W, 37% on Se", "1.29: up, empty, 69% on W, 31% on Se", "1.22: down, empty, 64% on W, 36% on Se"], "r²SCAN+rVV10 with spin–orbit coupling": ["0.38: filled", "0.69: empty", "0.78: empty", "1.03: empty", "1.15 (×3): empty"]}, "charge_correction_eV": 0.72, "nearest_atoms": ["W -1.12 0.64 0.00", "Se 1.12 -0.64 0.00", "Se 2.30 -1.36 2.03", "Se 2.30 -1.36 -2.03", "W 3.62 -0.30 0.00", "W 2.02 -3.01 0.00", "Se 0.19 2.07 1.65", "Se 0.19 2.07 -1.65", "Se -1.69 -1.21 1.65", "Se -1.70 -1.22 -1.65", "W -3.49 -0.36 0.00", "W -1.44 3.20 0.00", "Se -3.02 1.74 1.57", "Se -3.02 1.74 -1.57", "W -1.62 -3.15 0.00", "W 1.89 2.99 0.00", "Se 3.51 1.77 -1.58", "Se 3.51 1.77 1.58", "Se 0.19 -3.96 -1.60", "Se 0.19 -3.96 1.60"]}, {"charge": 0, "method": "HSE06", "net_spin_μB": 0, "structure": "One W lies in the sheet's middle plane, in a hollow, with 7 Se at 2.54 (×4), 2.58 and 2.71 (×2) Å and 4 W at 2.58 (×2) and 3.84 (×2) Å. One Se lies 1.07 Å sideways from a site of W, with 2 Se at 2.47 Å and 3 W at 2.54 (×2) and 2.58 Å. From it, that site's other neighbours are 4 Se at 3.31 Å.", "largest_moments_μB": ["W 0.65", "W -0.65"], "Bader_charges_e": ["W +1.12", "Se -0.24"], "one_electron_levels_in_the_gap_eV": {"HSE06": ["0.63: up, filled, 63% on W, 37% on Se", "1.67: up, empty, 78% on W, 22% on Se", "0.63: down, filled, 63% on W, 37% on Se", "1.67: down, empty, 78% on W, 22% on Se"], "r²SCAN+rVV10 with spin–orbit coupling": ["0.49 (×2): filled", "1.08 (×2): empty"]}, "nearest_atoms": ["W -1.12 0.64 0.00", "Se 1.12 -0.64 0.00", "Se 2.33 -1.34 -2.04", "Se 2.32 -1.34 2.03", "W 2.06 -3.00 0.00", "W 3.63 -0.29 0.00", "Se 0.19 2.08 1.64", "Se 0.19 2.08 -1.64", "Se -1.71 -1.20 1.64", "Se -1.71 -1.20 -1.64", "W -1.44 3.20 0.00", "W -3.49 -0.35 0.00", "Se -3.03 1.75 -1.56", "Se -3.03 1.75 1.56", "W 1.89 3.03 0.00", "W -1.67 -3.15 0.00", "Se 3.50 1.78 -1.58", "Se 0.21 -3.92 -1.58", "Se 3.50 1.78 1.58", "Se 0.21 -3.92 1.58"], "next_states_found": [{"higher_by_eV": {"HSE06": 0.07}, "net_spin_μB": 2, "structure": "One W lies in the sheet's middle plane, in a hollow, with 7 Se at 2.54 (×4), 2.58 and 2.71 (×2) Å and 4 W at 2.58 (×2) and 3.85 (×2) Å. One Se lies 1.08 Å sideways from a site of W, with 2 Se at 2.46 Å and 3 W at 2.53 (×2) and 2.58 Å. From it, that site's other neighbours are 4 Se at 3.31 Å."}]}, {"charge": -1, "method": "HSE06", "net_spin_μB": 1, "structure": "One W lies in the sheet's middle plane, in a hollow, with 7 Se at 2.54 (×4), 2.57 and 2.69 (×2) Å and 4 W at 2.60 (×2) and 3.86 (×2) Å. One Se lies 1.06 Å sideways from a site of W, with 2 Se at 2.47 Å and 3 W at 2.54 (×2) and 2.57 Å. From it, that site's other neighbours are 4 Se at 3.31 Å.", "largest_moments_μB": ["W 0.64", "W 0.64", "W -0.41", "W -0.10"], "Bader_charges_e": ["W +1.10", "Se -0.24"], "one_electron_levels_in_the_gap_eV": {"HSE06": ["0.60: up, filled, 60% on W, 40% on Se", "0.83: up, filled, 69% on W, 31% on Se", "1.19: down, filled, 73% on W, 27% on Se", "1.72: down, empty, 78% on W, 22% on Se"], "r²SCAN+rVV10 with spin–orbit coupling": ["0.58 (×2): filled", "0.77: filled"]}, "charge_correction_eV": 0.69, "nearest_atoms": ["W -1.11 0.64 0.00", "Se 1.11 -0.64 0.00", "Se 2.32 -1.34 2.03", "Se 2.32 -1.34 -2.03", "W 2.06 -2.99 0.00", "W 3.62 -0.29 0.00", "Se 0.20 2.09 1.62", "Se 0.20 2.09 -1.62", "Se -1.71 -1.22 1.62", "Se -1.71 -1.22 -1.62", "W -1.45 3.22 0.00", "W -3.51 -0.35 0.00", "Se -3.01 1.74 1.56", "Se -3.01 1.73 -1.56", "W 1.90 3.06 0.00", "W -1.70 -3.18 0.00", "Se 3.50 1.78 1.57", "Se 0.21 -3.92 1.57", "Se 3.50 1.78 -1.57", "Se 0.21 -3.92 -1.57"]}], "lowest_neutral_shapes_of_the_search": [{"method": "r²SCAN+rVV10, roughly, in the small cell", "above_the_lowest_eV": 0.0, "net_spin_μB": 0, "structure": "One W lies in the sheet's middle plane, in a hollow, with 7 Se at 2.55 (×5) and 2.71 (×2) Å and 4 W at 2.56 (×2) and 3.80 (×2) Å. One Se lies 1.01 Å sideways from a site of W, with 2 Se at 2.48 Å and 3 W at 2.54 Å. From it, that site's other neighbours are 4 Se at 3.25 (×2) and 3.28 (×2) Å. Of the host's atoms, these have drawn together: W–W from 3.37 to 3.00 Å."}, {"method": "r²SCAN+rVV10, roughly, in the small cell", "above_the_lowest_eV": 0.55, "net_spin_μB": 0, "structure": "One W lies in the sheet's middle plane, in a hollow, with 7 Se at 2.52 (×2), 2.55, 2.59 (×2) and 2.71 (×2) Å and 4 W at 2.54, 2.56, 3.74 and 3.85 Å. One Se lies 1.34 Å sideways from a site of W, with 3 W at 2.46, 2.55 and 2.57 Å and 4 Se at 2.54, 2.58 and 2.82 (×2) Å. From it, that site's other neighbours are 2 Se at 3.75 Å."}, {"method": "r²SCAN+rVV10, roughly, in the small cell", "above_the_lowest_eV": 0.85, "net_spin_μB": 0, "structure": "One Se lies 1.04 Å from the sheet's middle plane, in a hollow, with 3 W at 2.44 Å and 3 Se at 2.53 Å. The sheet bends by 0.2 Å across the cell."}, {"method": "r²SCAN+rVV10, roughly, in the small cell", "above_the_lowest_eV": 2.25, "net_spin_μB": 0, "structure": "One W lies 1.23 Å along the normal from a site of W, with 4 Se at 2.22 and 2.38 (×3) Å and 6 W at 3.69 (×5) and 3.70 Å. From it, that site's other neighbours are 3 Se at 3.84 Å. One Se lies 0.99 Å along the normal from a site of W, with 1 W at 2.22 Å and 3 Se at 2.49 Å."}], "the_same_neutral_atoms_as_another_defect": {"lower_by_eV": {"HSE06": 3.63, "r²SCAN+rVV10": 3.55}, "method": "HSE06", "net_spin_μB": 0, "structure": "One Se lies 2.15 Å beyond the sheet's outer plane of atoms, in line with a site of Se along the normal, with 1 Se at 2.24 Å."}, "run_times": ["r²SCAN+rVV10 single point in our DFT code (48 atoms): 22 s on 4 vCPUs (AMD EPYC).", "r²SCAN+rVV10 rough relaxations of the search, up to eight in turn, in our DFT code, 16 runs (49 atoms): 172 to 2,586 s each on 4 vCPUs (AMD EPYC, Intel Xeon).", "relaxations with a learned potential, and not DFT (49 atoms): 9 s on one shared H100.", "relaxations with the learned potential PET-MAD, and not DFT (49 atoms): 126 s on 16 vCPUs (Intel Xeon).", "r²SCAN+rVV10 single point in our DFT code, 6 runs (108 to 109 atoms): 34 to 201 s each on 16 vCPUs (AMD EPYC, Intel Xeon).", "r²SCAN+rVV10 relaxation in our DFT code, 9 runs (109 atoms): 78 to 479 s each on 16 vCPUs (AMD EPYC, Intel Xeon).", "HSE06 single point in our DFT code (108 atoms): 14 s on one H200.", "HSE06 relaxation in our DFT code, 10 runs (109 atoms): 13 to 45 s each on one H100.", "r²SCAN+rVV10 search for a lower electronic state in our DFT code, 5 runs (109 atoms): 540 to 2,266 s each on 16 vCPUs (Intel Xeon).", "HSE06 search for a lower electronic state in our DFT code, 5 runs (109 atoms): 43 to 53 s each on one H100.", "screened hybrid single point in our DFT code (108 atoms): 32 s on one H200.", "screened hybrid single point with a search for a lower electronic state in our DFT code, 4 runs (109 atoms): 47 to 152 s each on one H100.", "rev-vdW-DF2 single point in our DFT code (108 atoms): 33 s on 16 vCPUs (AMD EPYC).", "rev-vdW-DF2 relaxation with a search for a lower electronic state in our DFT code, 4 runs (109 atoms): 58 to 373 s each on 16 vCPUs (AMD EPYC, Intel Xeon).", "r²SCAN+rVV10 spin–orbit single point in our DFT code (108 atoms): 16 s on one H200.", "r²SCAN+rVV10 spin–orbit single point with a search for a lower electronic state in our DFT code, 4 runs (109 atoms): 31 to 47 s each on one H100."]}